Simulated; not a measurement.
{"formula": "Tl2PuBrCl4", "space_group": "R-3m", "property": "relaxed structure and formation energy", "method": {"name": "r²SCAN+rVV10", "program": "dft", "known_error": "On compounds of Pa to Cm in our tests, with or without rVV10, it missed over 50 measured formation enthalpies by 0.07 to 0.08 eV per atom and 147 volumes by 2.2% on average."}, "notes": ["The hull is built from a list of measured and predicted phases of these elements, in the same method. Most of those were relaxed by a learned potential and then loosely by DFT, which in a few left the potential's cell as it was.", "In our tests the cohesive energies of Th to Cm missed by up to 1 eV per atom.", "Without spin–orbit coupling, which lowers free atoms of Tl, Pb, Bi and Po, the cohesive energy is too high.", "The density takes Pu's mass number as 244.", "A label such as Cl1 counts that element's sites, in the structure's order.", "Our list of phases has no other structure of this formula, so none was compared.", "A partly filled 5f shell has several states in r²SCAN, and a calculation can end in one that is up to 0.1 eV per atom above the lowest, with another gap and another ranking of the magnetic orders.", "The moments on plutonium are the spins alone, without the orbital moment, which opposes the spin and is usually as large or larger. The real moments on plutonium, and their order, may be quite different, or they may vanish. With five 5f electrons plutonium's real moment is about 1 μB at most, and with six it is zero, so a larger spin here doesn't mean a larger real moment.", "Plutonium has no stable isotope, so this crystal is radioactive.", "r²SCAN+rVV10 can choose the wrong magnetic order, or give one to a crystal that really has none."], "caution": "Some of these results are doubtful; see the notes after them.", "structure": {"cell": {"a": 4.891, "c": 35.386}, "sites": [["Tl", "6c", 0, 0, 0.2161], ["Pu", "3a", 0, 0, 0], ["Br", "3b", 0, 0, 0.5], ["Cl", "6c", 0, 0, 0.0765], ["Cl", "6c", 0, 0, 0.3532]], "relaxed_in": "r²SCAN+rVV10", "before_relaxation": {"source": "a calculated one from the Alexandria database", "space_group": "C2/m", "cell": {"a": 12.111, "b": 4.292, "c": 12.242, "beta": 114}, "sites": [["Tl", "4i", 0.1255, 0, 0.7024], ["Pu", "2a", 0, 0, 0], ["Br", "2d", 0, 0.5, 0.5], ["Cl", "4i", 0.146, 0, 0.2314], ["Cl", "4i", 0.3814, 0, 0.0474]]}}, "values": {"formation_energy_eV_per_atom": -1.763, "energy_above_hull_meV_per_atom": 59, "cohesive_energy_eV_per_atom": 3.66, "band_gap_eV": 0.93, "gap_is_direct": false, "least_direct_gap_eV": 0.99, "density_g_per_cm3": 5.94, "volume_Å3_per_atom": 30.54, "magnetic_order": "antiferromagnetic", "kind_of_order_is_decided_in_this_method": false, "net_moment_μB_per_formula_unit": 0.0, "dimensions_of_bonding": 3, "is_polar": false, "nearest_neighbours_Å": {"Pu–Cl": 2.71, "Tl–Cl": 3.17, "Tl–Br": 3.32}, "neighbours": {"Tl": "3 Cl at 3.17 Å and 3 Br at 3.32 Å [TlCl₃Br₃ octahedron, angles 82 to 101°]", "Pu": "8 Cl (2 at 2.71 and 6 at 2.91 Å) [PuCl₈ cube]", "Br": "6 Tl at 3.32 Å", "Cl1": "1 Pu at 2.71 Å and 3 Tl at 3.17 Å", "Cl2": "3 Pu at 2.91 Å"}, "lowest_mixture_of_other_formulas": [{"formula": "Tl2PuCl5", "space_group": "Pnma", "share_of_atoms": 0.8, "formation_energy_eV_per_atom": -1.904, "structure_is_from": "Alexandria"}, {"formula": "Tl2PuBr5", "space_group": "Pnma", "share_of_atoms": 0.2, "formation_energy_eV_per_atom": -1.49, "structure_is_from": "Alexandria"}], "energy_above_that_mixture_meV_per_atom": 59}, "notes_on_the_results": {"notes": ["DFT reaches this structure both by itself and after a learned potential has taken the relaxation's first steps. No distortion of lower symmetry was looked for, except any that an order of spins or orbitals brings, so the crystal may be unstable against one.", "Its opposed spins lie so far apart that its lead over parallel ones probably comes from another filling of the orbitals, and not from their coupling, so the kind of order isn't decided.", "The crystal's relaxation began in space group C2/m with 8 atoms in the primitive cell, and ended within 0.03 Å of the higher symmetry of space group R-3m.", "Through its 3 Br and 3 Cl, Tl shares edges with 9 Tl, and corners with 3 Tl (Tl–Br–Tl 180°) and 3 Pu. Through its 8 Cl, Pu shares edges with 6 Pu, and corners with 6 Tl.", "The crystal's strongest bonds, judged by their lengths, formed layers before its relaxation, and now form a three-dimensional network. A bond that joins them, Pu–Cl, has shortened from 4.42 to 2.91 Å.", "The formation energy is relative to hcp Tl, distorted δ-Pu (not its usual form, antiferromagnetic in r²SCAN+rVV10, unlike the real metal), solid Br₂ and Cl₂ molecules.", "Its gap is called direct or indirect in the zone of the magnetic cell, which is twice as large as the crystal's primitive cell and folds its bands. r²SCAN puts the filled 5f levels of plutonium too high and the empty ones too low, so the real gap may be much wider than r²SCAN's, as it was by 1.5 to 2 eV in our tests of three dioxides. The calculation leaves out spin–orbit coupling, which may narrow or close its gap. In our tests on 202 insulators with thallium, it took 0.15 eV off the gap in the median, and up to 1.0.", "Its bands and formation energy have no values with spin–orbit coupling, since the further runs for that didn't find the crystal's gap again, even without the coupling. In r²SCAN+rVV10 their gaps are 0.59 eV with it and 0.66 eV without it, on their own k-mesh."]}, "run_times": {"relaxation_and_ground_state": ["The learned potential PET-OMat, first guess at the structure, which DFT may not use (8 atoms): 9 s on 4 vCPUs (AMD EPYC).", "r²SCAN+rVV10 single point, 3 runs (8 atoms, spin-polarised): from 47 s (72 k-points, light settings) to 95 s (36 k-points) on 4 vCPUs (Intel Xeon), summing to 3.9 min.", "r²SCAN+rVV10 single point, 14 runs (spin-polarised): from 9 s (16 atoms, 36 k-points, light settings) to 3.5 min (8 atoms, 192 k-points) on 16 vCPUs, summing to 13 min.", "r²SCAN+rVV10 relaxation, unconverged (8 atoms, 100 k-points, spin-polarised, 30 steps): 11 min on 16 vCPUs (Intel Xeon).", "r²SCAN+rVV10 relaxation, 9 runs (spin-polarised): from 43 s (8 atoms, 50 k-points, 2 steps) to 11 min (8 atoms, 80 k-points, 29 steps) on 16 vCPUs, summing to 41 min.", "r²SCAN+rVV10 single point with band energies, 3 runs (16 atoms, spin-polarised): from 74 s (25 k-points, bands at 13 k-points) to 5.0 min (96 k-points, bands at 35 k-points) on 16 vCPUs (Intel Xeon), summing to 10 min.", "r²SCAN+rVV10+SOC single point with band energies, 2 runs (16 atoms, 25 k-points): 4.0 min (bands at 13 k-points) and 22 min (with a search for the band edges over many further k-points) on 16 vCPUs (Intel Xeon).", "Together these used 27 vCPU-hours."]}}